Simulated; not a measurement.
{"formula": "Cs4Sb2S5", "space_group": "Cm", "property": "relaxed structure and formation energy", "method": {"name": "r²SCAN+rVV10", "program": "dft"}, "notes": ["A learned potential took the relaxation's first steps, and DFT finished it. No distortion of lower symmetry was looked for, except any that an order of spins or orbitals brings, so the crystal may be unstable against one.", "The values with spin–orbit coupling rest on a further run, with no atom moved. All the others leave it out.", "The hull is built from a list of measured and predicted phases of these elements, in the same method. Most of those were relaxed by a learned potential and then loosely by DFT, which in a few left the potential's cell as it was.", "A label such as Cs1 counts that element's sites, in the structure's order.", "The formation energy is relative to bcc Cs, rhombohedral Sb and orthorhombic S₈.", "Our list of phases has no other structure of this formula, so none was compared.", "The gap in r²SCAN+rVV10 is typically 20 to 30% too narrow, by our tests."], "structure": {"cell": {"a": 11.199, "b": 8.136, "c": 9.634, "beta": 105.75}, "sites": [["Cs", "2a", 0, 0, 0], ["Cs", "2a", 0.1065, 0, 0.5686], ["Cs", "2a", 0.3566, 0, 0.3432], ["Cs", "2a", 0.6805, 0, 0.6275], ["Sb", "2a", 0.4412, 0, 0.8678], ["Sb", "2a", 0.7182, 0, 0.2428], ["S", "2a", 0.6731, 0, 0.9754], ["S", "4b", 0.0996, 0.2714, 0.2863], ["S", "4b", 0.4228, 0.2217, 0.7001]], "relaxed_in": "r²SCAN+rVV10", "before_relaxation": {"source": "a calculated one from the Alexandria database", "space_group": "Cm", "cell": {"a": 11.691, "b": 8.285, "c": 9.865, "beta": 104.62}, "sites": [["Cs", "2a", 0, 0, 0], ["Cs", "2a", 0.1176, 0, 0.5623], ["Cs", "2a", 0.3729, 0, 0.3395], ["Cs", "2a", 0.6999, 0, 0.6237], ["Sb", "2a", 0.4533, 0, 0.8528], ["Sb", "2a", 0.7201, 0, 0.2274], ["S", "2a", 0.6753, 0, 0.9644], ["S", "4b", 0.1127, 0.2712, 0.2825], ["S", "4b", 0.4394, 0.2231, 0.6923]]}}, "values": {"formation_energy_eV_per_atom": -1.062, "energy_above_hull_meV_per_atom": 23, "cohesive_energy_eV_per_atom": 3.25, "band_gap_eV": 2.54, "gap_is_direct": false, "least_direct_gap_eV": 2.61, "density_g_per_cm3": 3.68, "volume_Å3_per_atom": 38.41, "magnetic_order": "none", "formation_energy_with_spin_orbit_eV_per_atom": -1.06, "band_gap_with_spin_orbit_eV": 2.51, "least_direct_gap_with_spin_orbit_eV": 2.6, "dimensions_of_bonding": 3, "is_polar": true, "nearest_neighbours_Å": {"Sb–S": 2.39, "Cs–S": 3.38}, "neighbours": {"Cs1": "5 S (2 at 3.47, 2 at 3.59 and 1 at 3.60 Å) [distorted CsS₅ square pyramid]", "Cs2": "6 S (2 at 3.49, 2 at 3.52 and 2 at 3.87 Å) [distorted CsS₆ trigonal prism]", "Cs3": "6 S (2 at 3.46, 2 at 3.55 and 2 at 3.77 Å)", "Cs4": "7 S at 3.38 to 3.67 Å", "Sb1 and Sb2": "3 S at 2.39 to 2.52 Å [SbS₃ trigonal pyramid]", "S1": "2 Sb at 2.49 and 2.52 Å (109° apart) and 2 Cs at 3.38 and 3.60 Å", "S2": "1 Sb at 2.39 Å and 5 Cs at 3.46 to 3.67 Å", "S3": "1 Sb at 2.39 Å and 6 Cs at 3.46 to 3.87 Å"}, "shortest_distances_of_other_pairs_Å": {"Cs–Sb": 3.84, "Cs–Cs": 3.91}, "lowest_mixture_of_other_formulas": [{"formula": "Cs3SbS3", "space_group": "P2_13", "share_of_atoms": 0.636, "formation_energy_eV_per_atom": -1.193, "structure_is_from": "the Materials Project"}, {"formula": "CsSbS2", "space_group": "P-1", "share_of_atoms": 0.364, "formation_energy_eV_per_atom": -0.896, "structure_is_by_analogy": true}], "energy_above_that_mixture_meV_per_atom": 23}, "notes_on_the_results": {"notes": ["Through its 3 S, each Sb shares a corner with 1 Sb (Sb–S–Sb 109°). That count leaves out Cs.", "The CsSbS₂ in the mixture lies 4 meV per atom below a measured form, which is in space group P2_1/c (COD 1530125).", "No moments survive from a start with parallel spins.", "The band gap is indirect, from the zone-boundary point k = (1, 0, −0.5) to a point near k = (0.67, 0, 0.25). At their nearest, the two edges' k-points lie 0.29 Å⁻¹ apart. The least direct gap lies at the zone-boundary point k = (1, 0, −0.5). Here k is in the reciprocal axes of the conventional cell."], "on_the_method": {"known_error": "On compounds with a large volume per atom in our tests, it missed measured formation enthalpies by 0.06 eV per atom and volumes by 1.7% on average. Its competing phases and elements may have used any of our builds. Put on one zero, their energies agreed within 0.13 meV per atom in nine of ten, but about one magnetic run in fifty ended in another state."}}, "run_times": {"relaxation_and_ground_state": ["The learned potential PET-MAD, first guess at the structure, which DFT may not use (11 atoms): 15 s on 4 vCPUs (AMD EPYC).", "r²SCAN+rVV10 single point, 2 runs (11 atoms): 13 s (18 k-points) and 26 s (24 k-points, spin-polarised) on 4 vCPUs (Intel Xeon).", "r²SCAN+rVV10 relaxation, 2 runs (11 atoms): 12 s (96 k-points, 2 steps) and 22 s (24 k-points, 8 steps) on 16 vCPUs (Intel Xeon).", "r²SCAN+rVV10 single point with band energies (11 atoms, 30 k-points, bands at 63 k-points): 20 s on 16 vCPUs (Intel Xeon).", "r²SCAN+rVV10 single point with band energies (11 atoms, 30 k-points, bands at 16 k-points): 36 s on 4 vCPUs (Intel Xeon).", "r²SCAN+rVV10+SOC single point with band energies (11 atoms, 18 k-points, bands at 10 k-points): 14 s on 16 vCPUs (Intel Xeon).", "Together these used 24 vCPU-minutes."]}}